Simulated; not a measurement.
{"formula": "Ba3Ga8Sn3", "space_group": "C2/m", "property": "electric field gradients and quadrupole couplings", "method": {"name": "r²SCAN", "program": "dft", "known_error": "In our tests on 74 crystals, 83 quadrupole couplings of various elements lay typically 10% from the measured ones, and within 25% four times in five, though small ones can be far off."}, "notes": ["The gradients are for atoms at rest. Vzz is the tensor's principal value of largest size. A coupling is the size of eQVzz/h, for the isotope's tabulated quadrupole moment Q (Stone, IAEA, INDC(NDS)-0833, 2021). A site's number counts its element's sites in the structure's order.", "Spin–orbit coupling is left out, which can move the gradients at and beside Sn. In our tests it moved some heavy elements' by next to nothing, and Bi's in Bi₂Se₃ by over half.", "At Ba1, Ba2, Sn1 and Sn2, a coarser mesh of k-points may change the gradient by up to a quarter, or by 0.04 × 10²¹ V/m² where it is small.", "The remaining notes are on the crystal's structure and ground state.", "r²SCAN puts grey tin, the reference for Sn, about 0.1 eV per atom too far below white tin, the metal (against the real difference in Mehl et al., arXiv:2010.07168). So a metal's formation energy can be about 0.1 eV too high for each Sn atom, as our fit to measured intermetallics also finds, with a wide scatter. That changes its energy above the hull only where elemental Sn is a competing phase."], "caution": "Some of these results are doubtful; see the notes after them.", "values": {"sites": {"Ba1": {"Vzz_1e21_V_per_m2": 1.87, "asymmetry": 0.41, "isotope": "137Ba", "quadrupole_coupling_size_MHz": 10.6, "highest_NQR_line_MHz": 5.47}, "Ba2": {"Vzz_1e21_V_per_m2": 3.12, "asymmetry": 0.84, "isotope": "137Ba", "quadrupole_coupling_size_MHz": 17.8, "highest_NQR_line_MHz": 9.91}, "Ga1": {"Vzz_1e21_V_per_m2": 3.96, "asymmetry": 0.89, "Vzz_axis": "at 89° to its shortest bond (to Sn)", "isotope": "69Ga", "quadrupole_coupling_size_MHz": 16.4, "highest_NQR_line_MHz": 9.21}, "Ga2": {"Vzz_1e21_V_per_m2": -3.75, "asymmetry": 0.59, "Vzz_axis": "at 57° to its shortest bond (to Ga)", "isotope": "69Ga", "quadrupole_coupling_size_MHz": 15.5, "highest_NQR_line_MHz": 8.2}, "Ga3": {"Vzz_1e21_V_per_m2": 3.63, "asymmetry": 0.23, "Vzz_axis": "towards a neighbouring Sn", "isotope": "69Ga", "quadrupole_coupling_size_MHz": 15.0, "highest_NQR_line_MHz": 7.57}, "Ga4": {"Vzz_1e21_V_per_m2": -3.95, "asymmetry": 0.88, "Vzz_axis": "at 52° to its shortest bond (to Ga)", "isotope": "69Ga", "quadrupole_coupling_size_MHz": 16.3, "highest_NQR_line_MHz": 9.16}, "Sn1": {"Vzz_1e21_V_per_m2": 14.3, "asymmetry": 0.14}, "Sn2": {"Vzz_1e21_V_per_m2": 7.0, "asymmetry": 0.28}}}, "structure": {"cell": {"a": 17.761, "b": 4.746, "c": 10.488, "beta": 126.43}, "sites": [["Ba", "2a", 0, 0, 0], ["Ba", "4i", 0.3174, 0, 0.3165], ["Ga", "4i", 0.1488, 0, 0.8713], ["Ga", "4i", 0.1509, 0, 0.4161], ["Ga", "4i", 0.3287, 0, 0.6859], ["Ga", "4i", 0.4884, 0, 0.7034], ["Sn", "2c", 0, 0, 0.5], ["Sn", "4i", 0.3437, 0, 0.9773]], "relaxed_in": "r²SCAN", "starting_structure": "a calculated one from the Alexandria database"}, "ground_state": {"method": "r²SCAN", "program": "dft", "energy_above_hull_meV_per_atom": 121, "magnetic_order": "none"}, "notes_on_the_results": {"notes": ["By Löwdin's projections, Ga1's p orbital along the axis of Vzz holds 0.58 electrons, and the two across it 0.67 each on average; Ga2's p orbital along the axis of Vzz holds 0.71 electrons, and the two across it 0.61 each on average; Ga4's p orbital along the axis of Vzz holds 0.68 electrons, and the two across it 0.57 each on average. These counts move charge from anions to cations, so they compare only between sites with like neighbours, and to about 0.03 electron. In our tests an imbalance of under 0.2 electron followed the gradient poorly.", "Where the asymmetry is near 1, Vzz's sign and axis say little."]}, "run_times": {"this_property": ["r²SCAN single point with electric field gradients, 2 runs (14 atoms): 21 s (288 k-points) and 46 s (648 k-points) on 16 vCPUs (Intel Xeon).", "r²SCAN single point (14 atoms, 288 k-points): 17 s on 16 vCPUs (AMD EPYC).", "Together these used 22 vCPU-minutes."]}}